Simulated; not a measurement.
{"formula": "Cu15InAl4", "space_group": "P4/mmm", "property": "relaxed structure and formation energy", "method": {"name": "r²SCAN", "program": "dft", "known_error": "On alloys and other crystals with few anions or none in our tests, it missed measured formation enthalpies by 0.05 eV per atom and volumes by 1.5% on average. Its competing phases and elements may have used any of our builds. Put on one zero, their energies agreed within 0.13 meV per atom in nine of ten, but about one magnetic run in fifty ended in another state."}, "notes": ["A learned potential took the relaxation's first steps, and DFT finished it. No distortion of lower symmetry was looked for, except any that an order of spins or orbitals brings, so the crystal may be unstable against one.", "The hull is built from a list of measured and predicted phases of these elements, in the same method. Most of those were relaxed by a learned potential and then loosely by DFT, which in a few left the potential's cell as it was.", "In our tests the cohesive energies of 22 transition metals missed by 0.4 eV per atom on average, and a compound carries its elements' errors in proportion.", "The states at the Fermi level are averaged over about 0.1 eV.", "A label such as Cu1 counts that element's sites, in the structure's order.", "The formation energy is relative to fcc Cu, tetragonal In and fcc Al.", "Our list of phases has no other structure of this formula, so none was compared."], "values": {"formation_energy_eV_per_atom": -0.145, "energy_above_hull_meV_per_atom": 24, "cohesive_energy_eV_per_atom": 3.9, "band_gap_eV": 0.0, "states_at_fermi_level_per_eV_per_atom": 0.24, "unenhanced_sommerfeld_coefficient_mJ_per_K2_per_mol_of_atoms": 0.56, "density_g_per_cm3": 7.86, "volume_Å3_per_atom": 12.43, "magnetic_order": "none", "dimensions_of_bonding": 3, "is_polar": false, "nearest_neighbours_Å": {"Cu–Al": 2.56, "Cu–Cu": 2.56, "Cu–In": 2.61}, "neighbours": {"Cu1": "4 In at 2.61 Å and 8 Cu at 2.72 Å [cuboctahedron]", "Cu2 and Cu6": "4 Al at 2.56 to 2.57 Å and 8 Cu at 2.56 to 2.61 Å [cuboctahedron]", "Cu3 and Cu4": "8 Cu at 2.56 to 2.57 Å and 4 Al at 2.61 Å [cuboctahedron]", "Cu5": "2 Al at 2.56 Å, 8 Cu (2 at 2.57, 4 at 2.61 and 2 at 2.72 Å) and 2 In at 2.72 Å [cuboctahedron]", "In": "12 Cu (4 at 2.61 and 8 at 2.72 Å) [cuboctahedron]", "Al1 and Al2": "12 Cu at 2.56 to 2.61 Å [cuboctahedron]"}, "shortest_distances_of_other_pairs_Å": {"Al–Al": 3.54, "In–In": 3.7, "In–Al": 3.76}, "lowest_mixture_of_other_formulas": [{"formula": "Cu10Al3", "space_group": "P6_3/m", "share_of_atoms": 0.78, "formation_energy_eV_per_atom": -0.188, "structure_is_by_analogy": true}, {"formula": "Cu5Al", "space_group": "P-62m", "share_of_atoms": 0.12, "formation_energy_eV_per_atom": -0.137, "structure_is_from": "Alexandria"}, {"formula": "CuIn", "space_group": "P6/mmm", "share_of_atoms": 0.1, "formation_energy_eV_per_atom": -0.061, "structure_is_from": "Alexandria"}], "energy_above_that_mixture_meV_per_atom": 24}, "structure": {"cell": {"a": 3.697, "c": 18.19}, "sites": [["Cu", "1a", 0, 0, 0], ["Cu", "2e", 0, 0.5, 0.5], ["Cu", "2g", 0, 0, 0.2072], ["Cu", "2g", 0, 0, 0.4022], ["Cu", "4i", 0, 0.5, 0.1094], ["Cu", "4i", 0, 0.5, 0.3049], ["In", "1c", 0.5, 0.5, 0], ["Al", "2h", 0.5, 0.5, 0.2068], ["Al", "2h", 0.5, 0.5, 0.4026]], "relaxed_in": "r²SCAN", "before_relaxation": {"source": "a calculated one from the Alexandria database", "space_group": "P4/mmm", "cell": {"a": 3.712, "c": 18.709}, "sites": [["Cu", "1a", 0, 0, 0], ["Cu", "2e", 0, 0.5, 0.5], ["Cu", "2g", 0, 0, 0.2067], ["Cu", "2g", 0, 0, 0.402], ["Cu", "4i", 0, 0.5, 0.1091], ["Cu", "4i", 0, 0.5, 0.3044], ["In", "1c", 0.5, 0.5, 0], ["Al", "2h", 0.5, 0.5, 0.2059], ["Al", "2h", 0.5, 0.5, 0.4024]]}}, "notes_on_the_results": {"notes": ["The relaxed crystal is itself among the listed phases, one from Alexandria.", "No lower state came from starting with parallel spins."]}, "run_times": {"relaxation_and_ground_state": ["The learned potential PET-MAD, first guess at the structure, which DFT may not use (20 atoms): 20 s on 4 vCPUs (AMD EPYC).", "r²SCAN single point, 4 runs (20 atoms): from 16 s (128 k-points, light settings) to 74 s (128 k-points, spin-polarised, light settings) on 4 vCPUs (Intel Xeon), summing to 2.2 min.", "r²SCAN single point (20 atoms, 900 k-points): 37 s on 16 vCPUs (Intel Xeon).", "r²SCAN relaxation, 2 runs (20 atoms): 13 s (144 k-points, 6 steps) and 31 s (900 k-points, 5 steps) on 16 vCPUs (Intel Xeon).", "r²SCAN single point with band energies (20 atoms, 256 k-points, bands at 124 k-points): 13 s on 16 vCPUs (AMD EPYC).", "Together these used 35 vCPU-minutes."]}}